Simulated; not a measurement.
{"formula": "Mg2Ni3In2", "space_group": "R-3m", "property": "electric field gradients and quadrupole couplings", "method": {"name": "r²SCAN", "program": "our DFT code", "known_error": "In our tests on 74 crystals, 83 quadrupole couplings of various elements lay typically 10% from the measured ones, and within 25% four times in five, though small ones can be far off."}, "notes": ["The gradients are for atoms at rest. Vzz is the tensor's principal value of largest size. A coupling is the size of eQVzz/h, for the isotope's tabulated quadrupole moment Q (Stone, IAEA, INDC(NDS)-0833, 2021). A site's number counts its element's sites in the structure's order.", "Spin–orbit coupling is left out, which can move the gradients at and beside In. In our tests it moved some heavy elements' by next to nothing, and Bi's in Bi₂Se₃ by over half."], "caution": "Some of these results are doubtful; see the notes after them.", "values": {"sites": {"Mg": {"Vzz_1e21_V_per_m2": 1.27, "asymmetry": 0.0, "isotope": "25Mg", "quadrupole_coupling_size_MHz": 6.09, "highest_NQR_line_MHz": 1.83}, "Ni1": {"Vzz_1e21_V_per_m2": 0.69, "asymmetry": 0.0, "isotope": "61Ni", "quadrupole_coupling_size_MHz": 2.72, "highest_NQR_line_MHz": 1.36}, "Ni2": {"Vzz_1e21_V_per_m2": 0.41, "asymmetry": 0.0, "isotope": "61Ni", "quadrupole_coupling_size_MHz": 1.61, "highest_NQR_line_MHz": 0.804}, "In": {"Vzz_1e21_V_per_m2": -10.1, "asymmetry": 0.0, "Vzz_axis": "along c (towards a neighbouring Ni)", "isotope": "115In", "quadrupole_coupling_size_MHz": 189, "highest_NQR_line_MHz": 31.5}}}, "structure": {"cell": {"a": 4.327, "c": 20.773}, "sites": [["Mg", "6c", 0, 0, 0.3769], ["Ni", "3a", 0, 0, 0], ["Ni", "6c", 0, 0, 0.2539], ["In", "6c", 0, 0, 0.126]], "relaxed_in": "r²SCAN", "starting_structure": "a calculated one from the Alexandria database"}, "ground_state": {"method": "r²SCAN", "program": "our DFT code", "energy_above_hull_meV_per_atom": 30, "magnetic_order": "none"}, "notes_on_the_results": {"notes": ["By Löwdin's projections, In's p orbital along the axis of Vzz holds 0.98 electrons, and the two across it 0.81 each on average. These counts move charge from anions to cations, so they compare only between sites with like neighbours, and to about 0.03 electron. In our tests an imbalance of under 0.2 electron followed the gradient poorly.", "The gradient at Ni1 and Ni2 is less sure than the known error says. In our repeats of gradients over 0.3 × 10²¹ V/m² that passed our other checks, our DFT code's and VASP's sizes differed by over a quarter at 17 of 48 sites of Ni and 12 of 44 of Ir, against 4% of all others.", "At Mg, Ni1 and Ni2, a coarser mesh of k-points may change the gradient by up to a quarter, or by 0.04 × 10²¹ V/m² where it is small.", "The remaining notes are on the crystal's structure and ground state.", "Another structure of this formula, one built by analogy with a form of Mg₂Ni₃Sn₂, in space group R3m, lies 27 meV per atom below the crystal."]}, "run_times": {"this_property": ["Our DFT code, r²SCAN single point with electric field gradients (7 atoms, 4,000 k-points): 13 s on 16 vCPUs (AMD EPYC).", "Our DFT code, r²SCAN single point with electric field gradients (7 atoms, 1,728 k-points): 35 s on 4 vCPUs (Intel Xeon).", "Our DFT code, r²SCAN single point (7 atoms, 864 k-points): 21 s on 4 vCPUs (Intel Xeon).", "Together these used 7.2 vCPU-minutes."]}}